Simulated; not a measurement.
{"title": "Selective deposition: a molecule's loss from a full layer of APTES [(3-aminopropyl)triethoxysilane] on amorphous SiO₂ with 4.1 OH per nm², by heat", "notation": "A star marks what is bound to the surface. Where an atom or a bond is called the face's, it may be the layer's.", "scope": "Only a few sorts of loss were searched, and “the by-product” is whatever leaves the layer. The molecule's going back as it came isn't among them. A step that takes a proton of the face's was tried only for a molecule with one nearby. No other isomer of what leaves was searched.", "series": [{"series": "Selective deposition: a molecule's loss from a layer of APTES [(3-aminopropyl)triethoxysilane] on each surface, by heat", "what_changes": "the surface"}, {"series": "Selective deposition: a molecule's loss from a layer of each inhibitor on amorphous SiO₂ with 4.1 OH per nm², by heat", "what_changes": "the inhibitor"}], "method": {"slab": "The slab was cut from a glass that the learned potential PET-MAD-S 1.6 quenched from the melt, and that r²SCAN+rVV10 relaxed to zero stress. Its lower part is held, and the cut bonds there are capped with H or OH. That potential chose which silanols to condense, and annealed the top, and r²SCAN+rVV10 then chose among several forms. It carries a layer of SiC₇H₁₈NO₂ from APTES, held by Si–O bonds, in place of some of the face's H (APTES + H* → SiC₇H₁₈NO₂* + C₂H₆O), with 2 in the cell, or 1.4 per nm². Learned potentials proposed that packing, and it's full by our own criterion. For each sort of loss up to three molecules were tried, from the half that the potential finds better held (or the nearest pairs, for a disulfide), and the easiest is given. A weaker one may go sooner, and the last ones later. For this record DFT relaxed all but the 34 held atoms of the slab's 157 (Si₃₁C₁₄H₄₆N₂O₆₄), in a periodic cell of 12.05 by 12.04 Å at 91° (1.45 nm²) that is 30 Å high.", "dft": "Plane-wave PAW DFT, with a cutoff of 540 eV (around which the plane waves fade out), the Γ point alone, Gaussian smearing of 0.01 eV and a dipole correction. Each gas is one molecule in a box, at the same cutoff. Structures were converged on r²SCAN+rVV10's own forces, to 0.03 eV/Å unless a doubt says otherwise, by our optimiser, in which a learned potential only chooses the next point. Each energy is then a single point with a search for lower electronic states, magnetic ones included. The values in HSE06-D3(BJ), optB88-vdW, rev-vdW-DF2 and ωB97M-V are such single points on r²SCAN+rVV10's structures, and not those methods' own minima or saddles.", "search_for_reactions": "The sorts of reaction were chosen by rule, from the molecule's groups and the face's sites. Each was searched with the potential PET-MAD (PET-MAD-S 1.6, learned from r²SCAN without spin), with D3(BJ) added, from many conformers at a few sites of each kind, by climbing from half-made bonds and by driving them. DFT followed the likeliest paths of the likeliest sorts, going by their tops and by how firmly their products are held. A product is its own path's, and a lower one may lie at another site. A saddle has a negative curvature in DFT, and was followed down on both sides. No barrier was searched for between the layer and a path's own start. A lower path, or another reaction altogether, may exist.", "states": "All of these are r²SCAN+rVV10's, unless a key names another method. An atom's number is its place in the cell, and a bonded neighbour is any atom within about 1.3 times the sum of the covalent radii, which at a saddle can be a mere contact. Energies count from the surface before the step, with any arriving gas far away. An imaginary wavenumber is from DFT's curvature along a direction that the optimiser's model gave, so its size is a lower limit. A slab's gap and edges are those of the whole thin slab at its k-points, surface states and underside included, so they aren't the material's own. Where a molecule has no bound empty level, its LUMO is a state of its box. The dipole is the whole cell's, and is positive where its positive end is on top. Lists of vibrations hold the other atoms still, and so can give a smaller imaginary one. Positions are those of the molecule and the atoms that hold it, with the vacuum along +z."}, "known_errors": ["This method's transition states missed our check against measurements: r²SCAN+rVV10 put 18 of 19, mostly of small molecules on silicon and metals, lower against the gas than experiments do, and was off by 0.38 eV on average (76% of their mean size, or 3.7 decades in a rate at 250 °C), and rev-vdW-DF2 by 0.30 eV (59%). A second check judged r²SCAN+rVV10's mean errors by pass marks that we fixed beforehand. Its measurements are mostly of small molecules, and its desorptions mostly of weakly bound ones, near 200 K. The 55 free-energy barriers to desorption from metals were 22% off, mostly too high, which passes, but is no better than guessing one value for all (rev-vdW-DF2 was 30% off, mostly too low, and misses). Without Au and Ag r²SCAN+rVV10's error is 32%, which would miss. The 31 on bare oxides and graphite were 18% off, which passes (rev-vdW-DF2 was 29% off, and misses). The 20 prefactors of desorption were 1.5 decades off, mostly too high, which only just passes, but is no better than guessing one value for all. The 16 free-energy barriers to a first reaction on metals were 26% off, mostly too low, which misses (rev-vdW-DF2 was 26% off, mostly too low, and misses). The 14 free-energy barriers to a layer's decomposition on metals were 51% off, mostly too high, which misses, and is no better than guessing one value for all (rev-vdW-DF2 was 50% off, and misses). The worst was four times too high, in a perfect layer that left its fragments no free site, and 3 more layers gave no value. The 10 chances that a precursor reacts at a collision were 4.2 decades off, too high in 8, which misses, and is no better than guessing one value for all (rev-vdW-DF2 was 4.0 decades off, too high in 8, and misses). About half of those references are our estimates from the dose that saturates a face, whereas the calculation is for its best site. The 12 chances that H₂ or CH₄ reacts at a collision with a metal were 1.6 decades off, too high in 12, which passes (rev-vdW-DF2 was 1.0 decades off, too high in 10, and passes). The 43 full layers' densities were 27% off, which misses. On metals the outcome was right for 42 of 43 molecules that react on heating, and 18 of 27 that leave whole, which misses. Another 5 of its slowest cases hadn't ended. No rate was checked for a precursor of Mo, Ru or Hf, on a native oxide, or for any precursor on a layer.", "Outside the rates, energies are electronic ones, extrapolated to no smearing, with no zero-point, thermal or entropy terms and no spin–orbit coupling. They hold for this slab and coverage, and the slab's size wasn't varied for this case.", "The layer is one small, perfect patch, and its neighbours' rearranging adds noise to every energy. A molecule beside a gap, a step or an earlier loss may go much sooner. One that has made further bonds to the face or to its neighbours, which this layer leaves out, may go much later.", "These are calculated steps on ideal slabs, and no forecast of whether or where a film grows, even where the methods agree. A rule that we built on such steps called 22 of 50 published cases of selective deposition rightly (44%), where always saying “no selectivity” gets 25.", "The SiO₂ slab isn't in its lowest form. The values here count from the slab as it was prepared, unless they say otherwise."], "doubts": ["This is one patch of 1.5 nm² of one glass, whose sites differ from each other and from other patches'. It has strained small rings, and hollows about 5 Å deep."], "reactions": [{"sort": "loss of its tail with a proton of the face's", "equation": "C₇H₁₈NO₂Si* + H* → C₃H₉N + C₄H₁₀O₂Si*", "reacting_bonds": {"where_the_path's_search_began": "with the proton of an OH bonded to one Si, for the first molecule that was tried", "bonds_to_form": ["H95–C132"], "bonds_to_break": ["Si133–C132", "O94–H95"], "pairs_that_the_search_drew_together": ["Si133–O94"]}, "outcome": "One saddle was found on the path.", "doubts": ["Some of these results are doubtful; see the notes after them."], "values": [{"quantity": "energy of the highest saddle, from the surface before it", "eV": {"r²SCAN+rVV10": 2.58, "HSE06-D3(BJ)": 2.63, "optB88-vdW": 2.59, "rev-vdW-DF2": 2.51, "ωB97M-V": 2.76}, "agreement": "The slab's 5 methods with dispersion agree on the sign, and span 0.25 eV, or 10% of r²SCAN+rVV10's value."}, {"quantity": "reaction energy with all the products on the surface, from the surface before it", "eV": {"r²SCAN+rVV10": 0.71, "HSE06-D3(BJ)": 0.66, "optB88-vdW": 0.67, "rev-vdW-DF2": 0.7, "ωB97M-V": 0.66}, "agreement": "The slab's 5 methods with dispersion agree on the sign, and span 0.05 eV, or 7% of r²SCAN+rVV10's value."}, {"quantity": "reaction energy with the by-product in the gas, from the surface before it", "eV": {"r²SCAN+rVV10": 1.24, "HSE06-D3(BJ)": 1.16, "optB88-vdW": 1.38, "rev-vdW-DF2": 1.15, "ωB97M-V": 1.26}, "agreement": "The slab's 5 methods with dispersion agree on the sign, and span 0.23 eV, or 19% of r²SCAN+rVV10's value."}, {"quantity": "desorption energy of the by-product, which includes the surface's relaxation afterwards, with no barrier searched for", "eV": {"r²SCAN+rVV10": 0.52, "HSE06-D3(BJ)": 0.5, "optB88-vdW": 0.71, "rev-vdW-DF2": 0.46, "ωB97M-V": 0.61}, "agreement": "The slab's 5 methods with dispersion agree on the sign, and span 0.25 eV, or 48% of r²SCAN+rVV10's value."}], "notes": ["Where two minima follow each other on the path, the saddle between them wasn't located. They can differ in conformation or in bonding."], "states": [{"state": "the path's start", "is": "a minimum", "energy_eV": 0.4, "lengths_Å": {"H95–C132": 3.22, "Si133–C132": 1.85, "O94–H95": 0.98, "Si133–O94": 3.35}}, {"state": "the saddle", "is": "a saddle", "energy_eV": 2.58, "lengths_Å": {"H95–C132": 1.27, "Si133–C132": 2.03, "O94–H95": 1.51, "Si133–O94": 2.7}, "angles_deg": {"Si133–C132–H95": 66, "O94–H95–C132": 164}, "imaginary_wavenumber_per_cm": 669, "bonded_neighbours_Å": {"O94": "Si72 1.59", "H95": "C132 1.27, Si133 1.90", "C132": "H146 1.10, H147 1.11, H95 1.27, C131 1.54, Si133 2.03", "Si133": "O137 1.59, O134 1.60, O93 1.63, H95 1.90, C132 2.03"}, "bader_charges_e": {"O94": -1.52, "H95": 0.33, "C132": -0.71, "Si133": 3.25}, "gap_eV": {"r²SCAN+rVV10": 4.39, "HSE06-D3(BJ)": 5.41}, "dipole_e_Å": 0.08}, {"state": "intermediate 1", "is": "a minimum", "energy_eV": 2.3, "lengths_Å": {"H95–C132": 1.15, "Si133–C132": 2.39, "O94–H95": 2.62, "Si133–O94": 2.87}, "other_bonds_since_the_reactants": "H95–Si133 formed"}, {"state": "the path's end", "is": "a minimum", "energy_eV": 0.71, "lengths_Å": {"H95–C132": 1.09, "Si133–C132": 4.48, "O94–H95": 2.76, "Si133–O94": 1.68}, "bonded_neighbours_Å": {"O94": "Si72 1.67, Si133 1.68", "H95": "C132 1.09", "C132": "H95 1.09, H146 1.09, H147 1.09, C131 1.52", "Si133": "O134 1.60, O137 1.61, O93 1.68, O94 1.68, Si72 2.39"}, "bader_charges_e": {"O94": -1.66, "H95": -0.02, "C132": 0.03, "Si133": 3.31}, "gap_eV": {"r²SCAN+rVV10": 4.34, "HSE06-D3(BJ)": 5.34}, "dipole_e_Å": 0.24, "other_bonds_since_the_reactants": "Si72–Si133 formed"}, {"state": "the surface after the step", "is": "a minimum", "lengths_Å": {"Si133–O94": 1.68}, "bonded_neighbours_Å": {"O94": "Si72 1.67, Si133 1.68", "Si133": "O134 1.60, O137 1.61, O93 1.66, O94 1.68, Si72 2.38"}, "bader_charges_e": {"O94": -1.65, "Si133": 3.31}, "gap_eV": {"r²SCAN+rVV10": 5.21, "HSE06-D3(BJ)": 6.21}, "band_edges_from_the_vacuum_eV": {"r²SCAN+rVV10": {"highest_filled": -6.25, "lowest_empty": -1.04}, "HSE06-D3(BJ)": {"highest_filled": -7.0, "lowest_empty": -0.79}}, "dipole_e_Å": 0.21, "other_bonds_since_the_reactants": "Si72–Si133 formed"}, {"state": "the leaving gas", "is": "a molecule of C₃H₉N", "lengths_Å": {"H95–C132": 1.09}, "bonded_neighbours_Å": {"H95": "C132 1.09", "C132": "H147 1.09, H146 1.09, H95 1.09, C131 1.52"}, "bader_charges_e": {"H95": -0.03, "C132": 0.05}, "homo_lumo_gap_eV": {"r²SCAN+rVV10": 5.49, "HSE06-D3(BJ)": 5.97}}], "vibrations_at_its_top": {"method": "r²SCAN+rVV10, harmonic, with imaginary wavenumbers written as negative", "moving_atoms": "C3H10NO2Si", "zero_point_energy_less_the_reactants_eV": -0.18, "wavenumbers_per_cm": [3553, 3449, 3101, 3059, 3044, 2970, 2952, 2909, 2841, 1679, 1546, 1495, 1494, 1458, 1414, 1369, 1356, 1328, 1294, 1216, 1184, 1179, 1132, 1073, 1027, 977, 954, 917, 892, 871, 824, 790, 769, 720, 694, 545, 459, 449, 373, 348, 317, 306, 284, 258, 215, 198, 145, 90, 76, 65, -632]}, "positions_Å": {"the saddle": "Si72 8.20 6.35 14.75; O93 7.11 7.51 15.27; O94 7.78 5.14 15.69; H95 6.28 5.23 15.58; N129 4.62 2.99 17.12; C130 3.71 3.44 16.07; C131 3.81 4.94 15.87; C132 5.10 5.41 15.16; Si133 5.87 6.98 16.19; O134 4.65 8.02 16.12; O137 6.14 6.66 17.73; H140 5.57 2.91 16.77; H141 4.37 2.05 17.40; H142 3.86 2.93 15.10; H143 2.69 3.21 16.39; H144 2.97 5.27 15.25; H145 3.69 5.43 16.84; H146 4.90 6.20 14.41; H147 5.46 4.62 14.48", "the surface after the step": "Si72 8.22 6.53 14.70; O93 7.17 7.67 15.32; O94 7.67 5.44 15.83; Si133 6.60 6.59 16.44; O134 5.11 6.05 16.26; O137 6.96 7.08 17.92"}, "notes_on_the_results": {"doubts": ["Si133–C132 parted between intermediate 1 and the path's end, where no saddle was located, so the saddles given are those of other parts of the step.", "The path's start lies 0.40 eV above the surface before the step. No path up to it was converged, so a higher saddle may lie there."]}}], "other_sorts_that_were_searched": [{"sort": "leaving with a proton of the face's", "equation": "C₇H₁₈NO₃Si* + H* → C₇H₁₉NO₃Si", "outcome": "The potential ranked it behind those above, so DFT didn't follow it."}], "rates": {"about": "Rates are by transition-state theory, from each named method's energies on r²SCAN+rVV10's structures, with a value for each temperature. The spread is the range of the methods' logarithms. rev-vdW-DF2 and optB88-vdW are close kin, so their agreement shows little. Gases are ideal, with their translation, rigid rotation, symmetry number and spin. Calculated vibrations are r²SCAN+rVV10's harmonic ones, of the whole molecule and of the surface's light atoms that it engages. A small imaginary one counts as real, and any under 50 cm⁻¹ is raised to that. Every site is taken to cover 0.2 nm², to match the calculated one, to ignore its neighbours and to trap each molecule that strikes it while it's empty. Desorption follows from that by detailed balance. “At once” marks a constant over kT/h, about 10¹³ s⁻¹, where this theory fails and no spread is given. A reaction's rate is how fast an unreacted site is converted for good, if that were its only reaction. A layer's group that leaves as a molecule counts as lost only once it's in the gas. Tunnelling, other conformers and a weakly bound molecule's free gliding are left out, so the spread isn't the whole error. These are single steps on an ideal face, and not rates of growth.", "celsius": [150, 250, 350, 450], "reactions": [{"equation": "C₇H₁₈NO₂Si* + H* → C₃H₉N + C₄H₁₀O₂Si*", "vibrations": "calculated", "over_its_transition_state": {"log10_prefactor_per_second_at_250_C": 14.1, "arrhenius_activation_energy_eV_at_250_C": {"r²SCAN+rVV10": 2.45, "rev-vdW-DF2": 2.38, "optB88-vdW": 2.46, "HSE06-D3(BJ)": 2.49, "ωB97M-V": 2.62}, "log10_rate_constant_per_second": {"r²SCAN+rVV10": [-15.1, -9.5, -5.7, -3.0], "rev-vdW-DF2": [-14.2, -8.8, -5.2, -2.5], "optB88-vdW": [-15.2, -9.6, -5.8, -3.0], "HSE06-D3(BJ)": [-15.6, -9.9, -6.1, -3.3], "ωB97M-V": [-17.1, -11.2, -7.1, -4.2], "spread": [2.9, 2.4, 1.9, 1.7]}}, "log10_reverse_rate_constant_per_second": {"r²SCAN+rVV10": [-8.9, -4.9, -2.2, -0.3], "rev-vdW-DF2": [-8.3, -4.4, -1.8, 0.1], "optB88-vdW": [-9.5, -5.4, -2.6, -0.6], "HSE06-D3(BJ)": [-10.1, -5.9, -3.0, -0.9], "ωB97M-V": [-11.6, -7.1, -4.1, -1.9], "spread": [3.3, 2.7, 2.3, 2.0]}, "desorption_of_its_by_product": {"log10_rate_constant_per_second": {"r²SCAN+rVV10": [12.1, "at once", "at once", "at once"], "rev-vdW-DF2": [12.9, "at once", "at once", "at once"], "optB88-vdW": [9.9, 11.3, 12.1, 12.8], "HSE06-D3(BJ)": [12.3, "at once", "at once", "at once"], "ωB97M-V": [11.1, 12.2, 12.9, "at once"], "spread": [3.0, null, null, null]}}, "log10_rate_per_site_per_second": {"r²SCAN+rVV10": [-15.1, -9.5, -5.7, -3.0], "rev-vdW-DF2": [-14.2, -8.8, -5.2, -2.5], "optB88-vdW": [-15.2, -9.6, -5.8, -3.0], "HSE06-D3(BJ)": [-15.6, -9.9, -6.1, -3.3], "ωB97M-V": [-17.1, -11.2, -7.1, -4.2], "spread": [2.9, 2.4, 1.9, 1.7]}}]}, "run_times": ["r²SCAN+rVV10 relaxation, with the learned potential PET-MAD choosing the steps, 2 runs (144 to 157 atoms): 102 to 243 s each on 16 vCPUs (Intel Xeon).", "r²SCAN+rVV10 single point, with a search for lower electronic states, 8 runs (144 to 157 atoms): 89 to 646 s each on 16 vCPUs (AMD EPYC, Intel Xeon).", "search for the step's paths with the learned potential PET-MAD and D3(BJ), 2 runs (157 atoms): 5,000 to 9,882 s each on 32 vCPUs (AMD EPYC).", "r²SCAN+rVV10 search for saddles and their ends in the DFT code, with the learned potential PET-MAD choosing the steps (157 atoms): 2,265 s on 16 vCPUs (AMD EPYC).", "r²SCAN+rVV10 relaxation of a molecule in the DFT code, with the learned potential PET-MAD choosing the steps (13 atoms): 28 s on 8 vCPUs (AMD EPYC).", "r²SCAN+rVV10 single point of a molecule in the DFT code, with a search for lower electronic states (13 atoms): 25 s on 8 vCPUs (AMD EPYC).", "rev-vdW-DF2 single point of a molecule in the DFT code, with a search for lower electronic states (13 atoms): 25 s on 8 vCPUs (AMD EPYC).", "optB88-vdW single point of a molecule in the DFT code, with a search for lower electronic states (13 atoms): 26 s on 8 vCPUs (AMD EPYC).", "HSE06-D3(BJ) single point of a molecule in the DFT code, with a search for lower electronic states (13 atoms): 31 s on 8 vCPUs (AMD EPYC).", "ωB97M-V single point of a molecule in the DFT code, with a search for lower electronic states (13 atoms): 70 s on 8 vCPUs (AMD EPYC).", "rev-vdW-DF2 single point, with a search for lower electronic states (157 atoms): 123 s on 16 vCPUs (Intel Xeon).", "optB88-vdW single point, with a search for lower electronic states (157 atoms): 120 s on 16 vCPUs (Intel Xeon).", "HSE06-D3(BJ) single point, with a search for lower electronic states (157 atoms): 702 s on 16 vCPUs (Intel Xeon).", "ωB97M-V single point, with a search for lower electronic states (157 atoms): 707 s on 16 vCPUs (Intel Xeon).", "rev-vdW-DF2 single points on 3 structures in the DFT code, with a search for lower electronic states (157 atoms): 145 s on 16 vCPUs (AMD EPYC).", "optB88-vdW single points on 3 structures in the DFT code, with a search for lower electronic states (157 atoms): 541 s on 16 vCPUs (Intel Xeon).", "HSE06-D3(BJ) single points on 3 structures in the DFT code, with a search for lower electronic states (157 atoms): 1,811 s on 16 vCPUs (Intel Xeon).", "ωB97M-V single points on 3 structures in the DFT code, with a search for lower electronic states (157 atoms): 3,825 s on 16 vCPUs (Intel Xeon).", "r²SCAN+rVV10 force constants by finite differences in the DFT code, 9 runs (144 to 157 atoms): 365 to 1,584 s each on 16 vCPUs (AMD EPYC, Intel Xeon).", "r²SCAN+rVV10 force constants by finite differences in the DFT code (13 atoms): 621 s on 8 vCPUs (Intel Xeon)."]}